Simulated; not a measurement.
{"material": "amorphous Sb₃₃Ge₃₁S₃₆", "nominal_atomic_percent": {"Ge": 31.0, "S": 36.0, "Sb": 33.0}, "how_its_cells_were_made": "A learned potential (a NEP) cooled 6 melts of about 100 atoms (starting temperature 1200 K) at 0.7 K/ps, under 0.3 GPa, and another, PET-MAD, annealed them. VASP, in r²SCAN+rVV10 without spin, then relaxed each glass's atoms and volume at 0 K. The melts were cooled under a load, which was chosen to bring six trial glasses near their measured densities. So fast a quench leaves more disorder than a real glass has, and the composition may really crystallise or unmix.", "cell": "Number 6 of 6. One cell's values scatter about the glass's.", "atoms_in_the_cell": {"Ge": 32, "S": 37, "Sb": 34}, "structure": {"method": "A learned potential's quench, last relaxed in r²SCAN+rVV10 by our DFT code.", "cubic_cell_side_angstrom": 14.078, "positions_angstrom": {"Ge": [[2.89, 12.72, 11.54], [10.52, 13.23, 13.65], [9.8, 9.75, 6.48], [7.86, 1.05, 1.66], [8.0, 2.23, 10.82], [2.04, 1.37, 4.63], [9.44, 8.18, 1.09], [8.54, 10.49, 4.47], [13.85, 7.39, 10.0], [7.74, 13.55, 6.28], [1.28, 9.25, 2.63], [3.08, 4.67, 0.19], [9.99, 12.05, 3.29], [0.57, 4.7, 12.31], [11.16, 0.26, 8.06], [10.52, 6.24, 2.26], [1.23, 7.09, 4.09], [5.11, 1.31, 8.46], [2.67, 1.12, 8.76], [4.32, 6.73, 2.64], [11.99, 13.11, 6.09], [3.52, 12.48, 6.37], [4.44, 3.01, 11.22], [13.81, 0.34, 4.88], [1.31, 10.39, 10.52], [13.65, 1.99, 7.67], [9.26, 3.9, 4.65], [0.16, 12.63, 3.13], [6.6, 3.34, 13.65], [8.34, 6.46, 4.24], [13.6, 3.43, 2.77], [8.11, 6.59, 8.05]], "S": [[1.8, 13.59, 7.56], [14.07, 5.75, 0.1], [5.93, 1.01, 10.57], [2.41, 0.72, 11.0], [2.35, 5.64, 2.76], [13.35, 5.28, 10.58], [2.69, 5.21, 11.98], [8.27, 6.68, 13.8], [4.58, 13.1, 13.02], [3.22, 2.96, 5.81], [3.43, 11.15, 10.06], [0.26, 2.5, 12.55], [4.86, 6.26, 0.5], [12.26, 3.92, 7.77], [1.35, 2.94, 8.94], [2.76, 7.02, 5.75], [5.51, 13.42, 7.51], [11.73, 11.33, 13.81], [0.1, 10.69, 8.75], [4.45, 2.6, 13.57], [12.41, 1.84, 3.9], [12.31, 7.28, 3.14], [0.03, 7.24, 7.81], [10.23, 13.84, 11.6], [1.48, 8.24, 11.19], [7.8, 1.44, 13.47], [3.61, 13.89, 4.47], [3.4, 5.46, 8.75], [10.09, 13.7, 4.85], [3.76, 9.01, 2.66], [12.07, 8.63, 10.4], [1.02, 11.75, 12.3], [12.75, 0.78, 9.48], [1.57, 11.08, 4.04], [6.69, 4.22, 11.56], [6.84, 11.92, 4.99], [11.96, 0.66, 0.46]], "Sb": [[12.36, 10.48, 5.85], [1.87, 4.83, 6.9], [9.38, 10.64, 9.06], [12.26, 10.8, 2.93], [13.18, 5.5, 4.61], [9.98, 5.87, 12.2], [5.94, 3.52, 7.19], [6.12, 8.03, 6.85], [3.91, 7.86, 8.74], [9.85, 9.91, 13.1], [8.45, 12.58, 1.2], [7.29, 4.49, 1.9], [6.87, 11.84, 12.27], [5.67, 2.12, 2.85], [9.7, 2.88, 2.21], [1.5, 9.15, 7.2], [12.01, 4.37, 0.73], [10.05, 7.1, 6.33], [7.28, 2.02, 5.2], [8.77, 13.55, 8.84], [7.45, 8.7, 2.79], [11.87, 2.23, 12.65], [1.18, 13.72, 0.88], [11.91, 7.94, 12.76], [3.35, 9.71, 0.27], [1.9, 2.24, 2.1], [8.45, 3.9, 8.57], [8.83, 7.79, 10.29], [6.19, 9.45, 13.67], [6.48, 10.59, 9.63], [10.45, 2.65, 6.85], [6.07, 8.06, 11.08], [5.73, 5.92, 4.96], [3.82, 12.41, 1.28]]}}, "density": {"method": "The volume that VASP's r²SCAN+rVV10 gave after the learned potential's quench.", "known_error": "It was about 4% under the measured density in 32 chalcogenide glasses and films.", "g_per_cm3": 4.55}, "thermal_conductivity": {"method": "Calculated by the harmonic theory of Allen and Feldman, in r²SCAN+rVV10 without spin, by our plane-wave PAW DFT code. That relaxed the cell's atoms again at its volume, to 0.003 eV/Å, and found its force constants by perturbation theory, at 300 eV and Γ. They were interpolated to 4×4×4 wavevectors. The long-ranged forces of the Born charges are left out in this cell, where the filled and empty levels at that k-point, which may be a defect's, lie within 0.5 eV, and the levels there are smeared by 0.05 eV. A mode's diffusivity sums its couplings to the others by the heat flux, and we gave that sum's delta function a Gaussian's standard deviation of 0.45 meV, which is four spacings of the lower half of the modes. The modes have Bose–Einstein statistics, and the structure is frozen at every temperature. Anharmonicity, the long free paths of sound waves, any electrons' heat and a film's interfaces are left out.", "known_error": "It usually reads low, and it failed its check on changes. For about 35 chalcogenide glasses and films at room temperature, it gave a median of about 0.75 of the measured value, and 0.6 to 1.15 for eight in ten. Most bulk selenides read about 0.7, as did Ge₂Sb₂Te₅, the best-measured film, while one laboratory's films and two Te-rich glasses mostly read high. It followed the changes among bulk Ge–Ga–Se glasses, but among like tellurides it did worse than assuming none. Other temperatures are unchecked, and many such glasses soften or crystallise below 600 K.", "at_300_k_w_per_m_k": 0.182, "along_x_y_and_z_at_300_k_w_per_m_k": [0.157, 0.202, 0.185], "by_temperature_w_per_m_k": {"100 K": 0.162, "150 K": 0.173, "200 K": 0.178, "250 K": 0.18, "300 K": 0.182, "400 K": 0.183, "500 K": 0.184, "600 K": 0.184}}, "run_times": ["r²SCAN+rVV10 relaxation, perturbation theory and Allen–Feldman sums in our DFT code (103 atoms): 735 s on 16 vCPUs (AMD EPYC)."]}